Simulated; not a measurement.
{"formula": "Ti2Ir2BiAs", "space_group": "Pm", "property": "point defect", "of": {"defect": "Ti vacancy", "site": ["Ti", "1b", 0.6128, 0.5, 0.8787]}, "method": {"name": "r²SCAN supercell at one k-point, searched from several starting structures in PBEsol, corrected for its size, and set against HSE06's band edges", "program": "VASP 6.6.1, with our DFT code for the band edges and the permittivity, and pydefect 0.10.1 for the correction"}, "notes": ["The remaining notes are on the crystal's structure and ground state.", "With spin–orbit coupling a gap in r²SCAN is usually too narrow, so it needn't be nearer the real one than the gap without."], "caution": "Some of these results are doubtful; see the notes after them.", "structure": {"cell": {"a": 10.539, "b": 4.289, "c": 10.606, "beta": 109.55}, "sites": [["Ti", "1a", 0, 0, 0], ["Ti", "1a", 0.2403, 0, 0.7553], ["Ti", "1a", 0.489, 0, 0.5099], ["Ti", "1a", 0.748, 0, 0.2739], ["Ti", "1b", 0.1194, 0.5, 0.3985], ["Ti", "1b", 0.3729, 0.5, 0.1353], ["Ti", "1b", 0.6128, 0.5, 0.8787], ["Ti", "1b", 0.8736, 0.5, 0.635], ["Ir", "1a", 0.0018, 0, 0.7563], ["Ir", "1a", 0.238, 0, 0.5174], ["Ir", "1a", 0.5071, 0, 0.2729], ["Ir", "1a", 0.7437, 0, 0.0078], ["Ir", "1b", 0.1239, 0.5, 0.1172], ["Ir", "1b", 0.3595, 0.5, 0.8732], ["Ir", "1b", 0.604, 0.5, 0.6242], ["Ir", "1b", 0.8728, 0.5, 0.4009], ["Bi", "1a", 0.2441, 0, 0.2622], ["Bi", "1a", 0.4926, 0, 0.0118], ["Bi", "1a", 0.7433, 0, 0.7555], ["Bi", "1b", 0.8746, 0.5, 0.1407], ["As", "1a", 0.9938, 0, 0.5134], ["As", "1b", 0.1202, 0.5, 0.8783], ["As", "1b", 0.3651, 0.5, 0.6342], ["As", "1b", 0.6203, 0.5, 0.39]], "relaxed_in": "r²SCAN", "starting_structure": "a calculated one from the Open Quantum Materials Database"}, "values": {"host_band_gap_eV": 1.24, "stable_charges": [1, 0, -1, -2, -3, -4], "further_charges_may_be_stable": true, "transition_levels": [{"charges": "+1/0", "above_valence_band_eV": 0.28, "below_conduction_band_eV": 0.96}, {"charges": "0/-1", "above_valence_band_eV": 0.3, "below_conduction_band_eV": 0.94}, {"charges": "-1/-2", "above_valence_band_eV": null, "below_conduction_band_eV": null}, {"charges": "-2/-3", "above_valence_band_eV": null, "below_conduction_band_eV": null}, {"charges": "-3/-4", "above_valence_band_eV": 0.56, "below_conduction_band_eV": 0.68}], "formation_energy_with_fermi_level_at_valence_band_top_eV": {"+1": 2.4, "0": 2.68, "-1": 2.98, "-2": null, "-3": 3.77, "-4": 4.34}, "formation_energy_with_fermi_level_in_mid_gap_eV": 1.86, "growth_for_these_energies": {"favours_the_defect": "most", "chemical_potentials_from_elements_at_0_K_eV": {"Ti": -1.14}, "in_equilibrium_with": ["the phases into which the crystal would decompose, in its place", "solid TiIr from OQMD", "solid Ti₃Ir₄ (structure by analogy)"]}, "opposite_growth": {"chemical_potentials_from_elements_at_0_K_eV": {"Ti": -1.13}, "in_equilibrium_with": ["the phases into which the crystal would decompose, in its place", "solid TiIr from OQMD", "solid TiIrAs (structure by analogy)", "solid TiAs from the Materials Project"], "adds_to_formation_energy_eV": 0.01}, "unpaired_electrons": {"+1": 1, "0": null, "-1": null, "-2": null, "-3": 1, "-4": 0}, "capture_of_a_carrier": {"charge_before": -3, "captures": "electron", "zero_phonon_line_eV": 0.68, "relaxation_energy_eV": 0.07, "mean_phonon_energy_meV": null, "huang_rhys_factor": null, "classical_barrier_to_nonradiative_capture_eV": null, "emission_peak_if_radiative_eV": 0.61, "emission_width_at_300_K_eV": 0.14}}, "ground_state": {"method": "r²SCAN", "program": "our DFT code", "energy_above_hull_meV_per_atom": 69, "magnetic_order": "none"}, "notes_on_the_results": {"notes": ["Charges from +2 to −4 were calculated, in a supercell of 72 atoms whose images lie 10.5 Å apart. There, at one mean-value k-point, away from Γ, VASP relaxed 20 defect structures with PBEsol, and then, with r²SCAN, the best at each charge that the defect held. A relaxation stops, often at its first step in the second functional, once it is predicted to gain under 4 meV more in the first or 8 meV in the second, and that gain is counted. One that runs out of steps may have up to 50 meV left. The size correction (after Kumagai and Oba) uses a static permittivity of 27. Of three sites it is on the one that is lowest at a charge of 0, by 0.08 and 0.64 eV in PBEsol. Its other charges were started only there, and on another site its levels may differ. Of the eight sites that Ti has, only three were calculated.", "Aligned by the mean electrostatic potential, HSE06's valence-band top lies 0.22 eV below r²SCAN's, and its conduction-band bottom 0.18 eV above r²SCAN's, whose gap is 0.85 eV with the supercell's settings. These values leave out spin–orbit coupling, which narrows the ground state's gap by 0.12 eV. Unless it is said below, a deep level stays put while those edges move, so its depth changes by that edge's shift.", "It isn't clear whether one of its orbitals shifts with a band edge from r²SCAN to HSE06, which leaves its level (+2/+1) and its level (−1/−2) unsettled.", "At a charge of 0, its 4 nearest Ir (at first 2.66 Å away) move about 0.1 Å outwards, its nearest As (at first 3.00 Å away) moves about 0.05 Å outwards, and its 5 nearest Bi (at first 3.07 to 3.19 Å away) move by up to 0.2 Å inwards. At a charge of −1, with one unpaired electron and 58% of the atoms' spin on one Ir and five Ti, its 4 nearest Ir (at first 2.66 Å away) move about 0.15 Å outwards, its nearest As (at first 3.00 Å away) moves by under 0.05 Å on average, and its 5 nearest Bi (at first 3.07 to 3.19 Å away) move by up to 0.2 Å inwards. At a charge of +1, with one unpaired electron, its 4 nearest Ir (at first 2.66 Å away) move by under 0.05 Å on average, its nearest As (at first 3.00 Å away) moves about 0.1 Å outwards, and its 5 nearest Bi (at first 3.07 to 3.19 Å away) move about 0.05 Å inwards. At a charge of +2, its 4 nearest Ir (at first 2.66 Å away) move by under 0.05 Å on average, its nearest As (at first 3.00 Å away) moves about 0.1 Å outwards, and its 5 nearest Bi (at first 3.07 to 3.19 Å away) move by under 0.05 Å on average. At a charge of −2, its 4 nearest Ir (at first 2.66 Å away) move about 0.2 Å outwards, its nearest As (at first 3.00 Å away) moves by under 0.05 Å on average, and its 5 nearest Bi (at first 3.07 to 3.19 Å away) move about 0.15 Å inwards.", "These energies put the crystal 69 meV per atom above its competing phases of other formulas, so it is taken as level with them, which narrows the chemical potentials' range or fixes them.", "At a charge of −3 the defect can capture an electron from the conduction-band bottom, which frees 0.68 eV. The atoms then move, by 1.1 amu^½ Å in mass-weighted distance, and give 0.07 eV to phonons, so the emission peaks at 0.61 eV. Of that relaxation, 0.04 eV is the correction for the cell's size, mostly for the ions' polarisation beyond it. The motion and its forces are only those within the cell. They relax too little within the cell for the phonons' energy to be told from noise, but by a classical estimate the band is 0.14 eV wide at half its height at 300 K. As it came, that energy is 22 meV, for a Huang–Rhys factor of 3.2, which is only for information. The two states' parabolas cross 1.3 eV up, which is the classical barrier to capture without light. Any error in HSE06's gap passes into these energies. With so little relaxation the barrier can't be told from noise either. In our tests in GaN, this method's emission peaks were 0.15 to 0.9 eV too low.", "The spin isn't settled, since with two unpaired electrons the charge of 0 lies only about 0.01 eV higher than with none; and with three unpaired electrons the charge of −1 lies only about 0.05 eV higher than with one; and with two unpaired electrons the charge of −2 lies only about 0.01 eV higher than with none. This method has missed carriers that trap themselves on low-spin Co in its oxides, so it may miss one on Ir here, and a level near a band edge may in truth be deeper.", "The energy at a charge of +2 turns on whether one of its orbitals shifts with a band edge from r²SCAN to HSE06, so neither that nor its levels are settled. Whether a charge more positive than +1 is stable isn't known, since that turns on an energy that this method can't give.", "These numbers aren't settled, and are only for information. With the Fermi level at the valence-band top, the formation energy came out at 2.15 eV at a charge of +2 and 3.35 eV at −2. Counted from the valence-band top, the runs put the level (+2/+1) at 0.24 eV, the level (−1/−2) at 0.37 eV and the level (−2/−3) at 0.43 eV.", "With the Fermi level less than 0.16 eV below the conduction-band bottom its energy is below zero, so it would form until it had pushed the Fermi level back. No growth is in equilibrium with so unstable a crystal. Its own atoms' chemical potentials are on average 0.07 eV higher than those that are used, and one element's may be many times that, which would shift the formation energies, but not the levels.", "The charge 0 is stable by only 0.01 eV, which is within this method's error, so it may not be stable at all. Its structure at a charge of −3 and −4 isn't described here, and may differ by bonds that are broken or made. Each charge's spin was chosen at a k-point that splits degenerate levels, and in PBEsol unless another came close there, so a higher one may be the true one.", "The remaining notes are on the crystal's structure and ground state.", "The ground state's band edges weren't searched for again with spin–orbit coupling, so its gap with that may be too wide.", "Spin–orbit coupling narrows the gap in r²SCAN little, if at all. In our tests on such compounds of Pb, Bi or Po, that gap was typically 20 to 30% narrower than HSE06's, which may itself be too wide."], "on_the_method": {"known_error": "This sort of defect wasn't checked systematically, but donors' levels deeper than 0.1 eV were 0.4 eV from measured ones on average, and anion vacancies' 0.6 eV; formation energies were 0.5 eV off for Schottky and Frenkel pairs, nearly all in halides, and a like calculation of neutral oxygen vacancies was 0.8 eV off."}}, "run_times": {"this_property": ["Our DFT code, r²SCAN single point (24 atoms, 24 k-points): 58 s on 4 vCPUs (Intel Xeon).", "Our DFT code, HSE06 single point with band energies (24 atoms, 48 k-points, bands at 1 k-point): 7.2 min on 32 vCPUs (Intel Xeon).", "Our DFT code, r²SCAN single point with band energies (24 atoms, 48 k-points, bands at 4 k-points): 12 s on 16 vCPUs (AMD EPYC).", "Our DFT code, r²SCAN DFPT Γ-point phonons, permittivity and Born charges with their ground state (24 atoms, 63 k-points, 250-point k-mesh for the density and further k-points of its own for the field's response): 12 min on 16 vCPUs (AMD EPYC).", "pydefect, finite-size charge corrections, 25 runs: 2 to 3 s each on 4 vCPUs, summing to 61 s.", "Its runs, timed or not, include those on the perfect crystal, and any on an element, but not those behind its hull of competing phases."]}}